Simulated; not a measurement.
{"formula": "Nb4VMn5", "space_group": "P4/mmm", "property": "orbital make-up of the electronic states", "method": {"name": "r²SCAN, with Löwdin's projections of the states", "program": "our DFT code", "known_error": "In our tests on 61 crystals, our DFT code and VASP agreed within 0.05 eV on a centre and 1 point on a share nine times in ten, but another choice of orbitals often changes a share by 10 to 60% of itself, and typically moves a centre by 0.1 eV, or by 0.3 for an early metal's d and 0.7 for a metal's p."}, "notes": ["Our DFT code projects the states on free atoms' orbitals, made orthogonal by Löwdin's method, and our own script averages over energy, so counts and shares are approximate.", "A shell's centre is the mean energy of the middle 80% of its filled states, over all its element's atoms, and its marks are the means around their 10% and 90% points. Its count includes its share of the bonds, so a formally empty shell has one too.", "Energies are from the Fermi level, and states are counted down to −12 eV, or −17 for Nb 4d and V 3d. A shell may have gaps between its marks, so its centre is a mean and needn't be a level. Weight in a distant band can pull a mark far out, and the centre too.", "Densities of states are of both spins, and are converged to about 5%, except beside narrow peaks and in dips. Those at the Fermi level are averaged over about 0.1 eV, so beside a steep edge they take in its tail.", "The rest of the states lies in shells that aren't named, such as most elements' outer s, or in no orbital, as between the atoms. Most metals' empty p shells aren't projected on, so their neighbours' counts and shares take in part of that weight.", "The remaining notes are on the crystal's structure and ground state.", "r²SCAN can give a metal moments that are too large, or that the real one lacks, and can choose the wrong order."], "caution": "The crystal's structure or ground state is in some doubt; see the notes after the results.", "values": {"filled_shells": {"Nb 4d": {"electrons_per_atom": 4.3, "centre_eV": -2.72, "lower_mark_eV": -4.3, "upper_mark_eV": -1.0}, "V 3d": {"electrons_per_atom": 3.9, "centre_eV": -1.9, "lower_mark_eV": -3.6, "upper_mark_eV": -0.6}, "Mn 3d": {"electrons_per_atom": 5.9, "centre_eV": -2.16, "lower_mark_eV": -3.7, "upper_mark_eV": -0.8}}, "states_at_the_fermi_level_per_eV_per_atom": 0.58, "mean_states_per_eV_per_atom_in_ranges_from_the_fermi_level": {"−1.5 to 0 eV": 1.03, "−0.3 to 0 eV": 0.53, "0 to 0.3 eV": 0.48, "0 to 1.5 eV": 1.15}, "shares_at_the_fermi_level_percent": {"Mn 3d": 44, "Nb 4d": 33, "V 3d": 6, "the rest": 17}, "states_at_the_fermi_level_per_eV_per_atom_of_its_element": {"Nb 4d": 0.48, "V 3d": 0.33, "Mn 3d": 0.51}}, "structure": {"cell": {"a": 3.044, "c": 15.475}, "sites": [["Nb", "2g", 0, 0, 0.2045], ["Nb", "2g", 0, 0, 0.4013], ["V", "1a", 0, 0, 0], ["Mn", "1d", 0.5, 0.5, 0.5], ["Mn", "2h", 0.5, 0.5, 0.094], ["Mn", "2h", 0.5, 0.5, 0.3021]], "relaxed_in": "r²SCAN", "starting_structure": "a calculated one from the Alexandria database"}, "ground_state": {"method": "r²SCAN", "program": "our DFT code", "energy_above_hull_meV_per_atom": 76, "magnetic_order": "antiferromagnetic", "kind_of_order_is_decided_in_this_method": false}, "notes_on_the_results": {"notes": ["Within 1.5 eV of the Fermi level the density of states, per eV and atom and averaged over about 0.1 eV, is highest (2.12) at +1.05 eV. Within 1.5 eV of the Fermi level it is lowest (0.42) at +0.25 eV.", "The remaining notes are on the crystal's structure and ground state.", "The magnetic order is undecided, since the lowest states are too close to rank with confidence."]}, "run_times": {"this_property": ["Our DFT code, r²SCAN single point with density of states (20 atoms, 432 k-points, 1,452-point k-mesh for the density of states, spin-polarised): 84 s on 16 vCPUs (AMD EPYC)."]}}